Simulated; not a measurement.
{"formula": "La3Y4In4", "space_group": "Immm", "property": "electric field gradients and quadrupole couplings", "method": {"name": "r²SCAN", "program": "dft", "known_error": "In our tests on 74 crystals, none a known magnet or with a U, 83 quadrupole couplings lay typically 10% from the measured ones, but small ones can be far off, and in four salts with nearly degenerate d orbitals Fe's Mössbauer splittings were mostly 1.6 to 3 times too large."}, "notes": ["The gradients are for atoms at rest. Vzz is the tensor's principal value of largest size. A coupling is the size of eQVzz/h, for the isotope's tabulated quadrupole moment Q (Stone, IAEA, INDC(NDS)-0833, 2021). A site's number counts its element's sites in the structure's order.", "Spin–orbit coupling is left out, which can move the gradients at and beside In. In our tests it moved some heavy elements' by next to nothing, and Bi's in Bi₂Se₃ by over half.", "The gradients are those of the magnetic state, whose order, uneven filling of the orbitals or slight distortion can give a site a gradient or an asymmetry that the structure's symmetry forbids. Where it makes a site's atoms differ, the largest is given. An NQR line leaves out the hyperfine field of that order, which would split it."], "caution": "Some of these results are doubtful; see the notes after them.", "values": {"sites": {"La1": {"Vzz_1e21_V_per_m2": 1.84, "asymmetry": 0.18, "isotope": "139La", "quadrupole_coupling_size_MHz": 9.16, "highest_NQR_line_MHz": 1.96}, "La2": {"Vzz_1e21_V_per_m2": -5.49, "asymmetry": 0.98, "isotope": "139La", "quadrupole_coupling_size_MHz": 27.3, "highest_NQR_line_MHz": 5.25}, "Y": {"Vzz_1e21_V_per_m2": -4.5, "asymmetry": 0.27}, "In1": {"Vzz_1e21_V_per_m2": 14.2, "asymmetry": 0.71, "Vzz_axis": "along b (towards a neighbouring In)", "isotope": "115In", "quadrupole_coupling_size_MHz": 265, "highest_NQR_line_MHz": 42.4}, "In2": {"Vzz_1e21_V_per_m2": -5.93, "asymmetry": 0.42, "Vzz_axis": "along a", "isotope": "115In", "quadrupole_coupling_size_MHz": 111, "highest_NQR_line_MHz": 18.2}}}, "structure": {"cell": {"a": 5.003, "b": 8.338, "c": 17.029}, "sites": [["La", "2a", 0, 0, 0], ["La", "4j", 0.5, 0, 0.3872], ["Y", "8l", 0, 0.2928, 0.3276], ["In", "4h", 0, 0.182, 0.5], ["In", "4i", 0, 0, 0.2116]], "relaxed_in": "r²SCAN", "starting_structure": "a calculated one from the Alexandria database"}, "ground_state": {"method": "r²SCAN", "program": "dft", "energy_above_hull_meV_per_atom": 90, "magnetic_order": "ferromagnetic"}, "notes_on_the_results": {"notes": ["By Löwdin's projections, In1's p orbital along the axis of Vzz holds 0.73 electrons, and the two across it 0.93 each on average; In2's p orbital along the axis of Vzz holds 0.96 electrons, and the two across it 0.94 each on average. These counts move charge from anions to cations, so they compare only between sites with like neighbours, and to about 0.03 electron. In our tests such counts followed large changes of a gradient, but not always those of about 10%.", "At La1, La2 and Y, a coarser mesh of k-points may change the gradient by up to a quarter, or by 0.04 × 10²¹ V/m² where it is small.", "Where the asymmetry is near 1, Vzz's sign and axis say little.", "The remaining notes are on the crystal's structure and ground state.", "DFT often gives a metal weak moments that the real one lacks, so this one's may not be real."]}, "run_times": {"this_property": ["r²SCAN single point with electric field gradients, 2 runs (11 atoms, spin-polarised): 34 s (240 k-points) and 2.2 min (512 k-points) on 16 vCPUs.", "r²SCAN single point (11 atoms, 240 k-points, spin-polarised): 69 s on 16 vCPUs (Intel Xeon).", "Together these used 63 vCPU-minutes."]}}